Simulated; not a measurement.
{"property": "binding energies and charge levels of a defect pair", "host": "diamond", "formula": "C", "space_group": "Fd-3m", "defect": "N on a site of C next to O on a site of C", "symbol": "N_C–O_C", "method": "The defects' values and the gaps are calculated by DFT, and not measured. The main ones are the hybrid HSE06's, with r²SCAN's beside them where those were obtained. The program is the DFT code, a plane-wave PAW code, at 420 eV, with one mean-value k-point in each supercell. In every functional the cell is held at r²SCAN's lattice, and the host's sites and the distances between them are r²SCAN's. At each charge r²SCAN relaxed many starts in the small cell (sites, bonds made or broken, spins and random moves), and the best of those in the main cell. HSE06 then relaxed the best few at the charges that might be stable, with further starts where a carrier might settle on one atom. In the main cell the lowest states' energies add r²SCAN's change from that k-point to a 2×2×2 mesh. Charged cells have Kumagai and Oba's correction (Phys. Rev. B 89, 195205), by our own code, with the static permittivity. Band edges are the perfect crystal's in the same functional, a hybrid's from a coarse mesh plus r²SCAN's change to a fine one, and they aren't shifted to the measured gap. As a check of the size, r²SCAN's lowest structures were relaxed again in the large cell. There is no spin–orbit coupling, dispersion term or vibrational energy. Each run's spin is collinear and fixed. Open shells with no net spin were tried only on dangling bonds in a covalent crystal, or where some moments had turned over by themselves. Holes on separate anions were mostly tried only with parallel spins, so their net spin is undecided.", "known_error": "Against 60 measured levels of pairs, most of them in Si and none a deep one in an oxide, this method's HSE06 missed by 0.09 eV on average and by at most 0.42, so close levels or spins may be in the wrong order, and 14 of the 60 came out metastable or at or beyond a band's edge. Against 18 measured binding energies HSE06 missed by 0.21 eV on average and by at most 0.74, nearly always binding too strongly. Other functionals' values weren't checked against measurements. Levels in wide-gap oxides and nitrides are probably less sure, since they move with the share of exact exchange. The large cell moved about 95% of r²SCAN's levels and bindings by 0.09 eV or less, though it tends to move a layered host's further. Searching 61 defects again, with three times the random moves, found a lower state in HSE06 for 5 of them, by 0.2 to 0.5 eV, and at 7 of 183 stable charges.", "definitions": "The two parts are nearest neighbours of their kinds of site, and an interstitial lies beside its partner or on an atom beside it. A binding energy is the separate parts' energy less the pair's, so it's positive where they attract. At a fixed charge the parts share it in the cheapest way that their counted states allow, which may leave a hole (h⁺) or an electron (e⁻) to the crystal. At a given Fermi level each has its own stable charge, and electrons come and go at that level. A neutral defect is the lowest of its neutral state and its charged ones with their carriers given to the crystal, at the band's edge or self-trapped. Each charge has the lowest sites, shape and spin that were found for it, so a level may join states on unlike sites. Levels are thermodynamic. Stable charges, structures and unlabelled values are HSE06's. A level at or just beyond an edge is of a localised state, and may lie inside the real gap, above all where HSE06's is too narrow. Another functional's values are for the same charges, from its own valence band, and may lie outside its own gap. They're left out where no such state was obtained in it, or its lowest isn't counted. A state isn't counted if a carrier has over 30% of its weight spread on the far half of the atoms, so shallow, hydrogen-like levels are missing, and such a donor or acceptor shows as charged across the gap. Nor is one in which the host breaks down at an extreme charge, by joining its anions with more holes than the parts bring or by further atoms leaving their sites, though most that have a milder charge's shape do count, as do most pairs with v_O at +2. Such states weren't searched in full. A state's energy is its cell's less the perfect cell's, with its electrons exchanged at the valence band's top and no reservoir for its atoms. Its nearest atoms are in Å from its middle. An atom's moment is the spin in its share of the cell, which can be a neighbour's dangling bond's. A small v is a vacancy.", "notes_with_values_in_HSE06_unless_they_name_another_method": ["Some of these results are doubtful; see the notes after them."], "band_gap_eV": {"HSE06": 5.3, "r2SCAN": 4.36}, "binding_energies": {"at_fixed_charge": [{"reaction": "N_C(+1) + O_C(0) → N_C–O_C(+1)", "binding_eV": {"HSE06": 3.31, "r2SCAN": 3.08, "r2SCAN_in_the_large_cell": 3.07}}, {"reaction": "N_C(0) + O_C(0) → N_C–O_C(0)", "binding_eV": {"HSE06": 4.33, "r2SCAN": 4.07, "r2SCAN_in_the_large_cell": 4.07}}, {"reaction": "N_C(0) + O_C(-1) → N_C–O_C(-1)", "binding_eV": {"HSE06": 4.12, "r2SCAN": 3.82, "r2SCAN_in_the_large_cell": 3.82}}], "by_fermi_level_in_HSE06": [{"fermi_level": "the valence band's top", "reaction": "N_C(+1) + O_C(+2) + 2 e⁻ → N_C–O_C(+1)", "binding_eV": {"HSE06": 0.91}}, {"fermi_level": "mid-gap", "reaction": "N_C(+1) + O_C(0) + e⁻ → N_C–O_C(0)", "binding_eV": {"HSE06": 3.54}}, {"fermi_level": "the conduction band's bottom", "reaction": "N_C(-1) + O_C(-2) → N_C–O_C(-1) + 2 e⁻", "binding_eV": {"HSE06": 3.28}}], "between_neutral_defects_in_HSE06": {"binding_eV": {"HSE06": 4.33}, "with_their_carriers_in_the_crystal": []}}, "stable_charges_in_HSE06": [1, 0, -1], "charge_transition_levels": [{"transition": "(+1/0)", "above_valence_band_eV": {"HSE06": 2.42, "r2SCAN": 1.81, "r2SCAN_in_the_large_cell": 1.79}, "below_conduction_band_in_HSE06_eV": 2.88}, {"transition": "(0/-1)", "above_valence_band_eV": {"HSE06": 4.32, "r2SCAN": 3.78, "r2SCAN_in_the_large_cell": 3.76}, "below_conduction_band_in_HSE06_eV": 0.98}], "parts_alone": {"N_C": {"stable_charges_in_HSE06": [1, 0, -1], "charge_transition_levels": [{"transition": "(+1/0)", "above_valence_band_eV": {"HSE06": 3.44, "r2SCAN": 2.8, "r2SCAN_in_the_large_cell": 2.79}, "below_conduction_band_in_HSE06_eV": 1.87}, {"transition": "(0/-1)", "above_valence_band_eV": {"HSE06": 4.59, "r2SCAN": 4.04, "r2SCAN_in_the_large_cell": 4.01}, "below_conduction_band_in_HSE06_eV": 0.71}]}, "O_C": {"stable_charges_in_HSE06": [2, 1, 0, -1, -2], "charge_transition_levels": [{"transition": "(+2/+1)", "above_valence_band_eV": {"HSE06": 0.33, "r2SCAN": -0.09, "r2SCAN_in_the_large_cell": -0.11}, "below_conduction_band_in_HSE06_eV": 4.97}, {"transition": "(+1/0)", "above_valence_band_eV": {"HSE06": 2.07, "r2SCAN": 1.52, "r2SCAN_in_the_large_cell": 1.51}, "below_conduction_band_in_HSE06_eV": 3.23}, {"transition": "(0/-1)", "above_valence_band_eV": {"HSE06": 4.11, "r2SCAN": 3.53, "r2SCAN_in_the_large_cell": 3.51}, "below_conduction_band_in_HSE06_eV": 1.19}, {"transition": "(-1/-2)", "above_valence_band_eV": {"HSE06": 5.18, "r2SCAN": 4.61, "r2SCAN_in_the_large_cell": 4.56}, "below_conduction_band_in_HSE06_eV": 0.12}]}}, "states": [{"method": "HSE06, with r²SCAN's change to the finer mesh in its energy", "charge": 2, "stable_for_fermi_levels_eV": null, "net_spin_μB": 1, "structure": "One N lies 0.32 Å from a 4-fold site of C, with 3 C at 1.46 Å. One O lies on a 4-fold site of C, with 3 C at 1.53 Å. Those two atoms are 2.13 Å apart. Its largest moments, in μB, are 0.49 on N.", "energy_eV": {"HSE06": -443.22}, "of_which_Kumagai_Oba_correction_eV": 1.162}, {"method": "HSE06, with r²SCAN's change to the finer mesh in its energy", "charge": 1, "stable_for_fermi_levels_eV": [0.0, 2.42], "net_spin_μB": 0, "structure": "One N lies on a 4-fold site of C, with 3 C at 1.45 Å. One O lies 0.35 Å from a 4-fold site of C, with 3 C at 1.50 to 1.51 Å. Those two atoms are 2.17 Å apart.", "energy_eV": {"HSE06": -444.024}, "of_which_Kumagai_Oba_correction_eV": 0.297, "nearest_atoms": ["N -0.63 -0.63 -0.63", "O 0.63 0.63 0.63", "C -1.38 0.36 -1.38", "C -1.38 -1.38 0.36", "C 0.36 -1.38 -1.38", "C 1.38 1.38 -0.44", "C 1.38 -0.44 1.38", "C -0.44 1.38 1.38"]}, {"method": "HSE06, with r²SCAN's change to the finer mesh in its energy", "charge": 0, "stable_for_fermi_levels_eV": [2.42, 4.32], "net_spin_μB": 1, "structure": "One O lies 0.40 Å from a 4-fold site of C, with 2 C at 1.39 Å. One N lies 0.30 Å from a 4-fold site of C, with 3 C at 1.44 to 1.46 Å. Those two atoms are 2.15 Å apart. Its largest moments, in μB, are 0.65 on C and 0.11 on O.", "energy_eV": {"HSE06": -441.602}, "of_which_Kumagai_Oba_correction_eV": 0, "nearest_atoms": ["O 0.73 0.56 0.56", "N -0.73 -0.56 -0.56", "C 1.35 1.39 -0.37", "C 1.35 -0.37 1.39", "C -1.47 0.44 -1.30", "C -1.47 -1.30 0.44", "C 0.28 -1.30 -1.30", "C -0.71 1.55 1.55"]}, {"method": "HSE06, with r²SCAN's change to the finer mesh in its energy", "charge": -1, "stable_for_fermi_levels_eV": [4.32, 5.3], "net_spin_μB": 0, "structure": "One N lies 0.32 Å from a 4-fold site of C, with 3 C at 1.44 to 1.46 Å. One O lies 0.47 Å from a 4-fold site of C, with 2 C at 1.36 Å. Those two atoms are 2.12 Å apart.", "energy_eV": {"HSE06": -437.278}, "of_which_Kumagai_Oba_correction_eV": 0.333, "nearest_atoms": ["N 0.78 -0.51 0.51", "O -0.78 0.51 -0.51", "C -1.35 -0.32 -1.43", "C -1.34 1.43 0.32", "C 1.49 0.50 1.24", "C 1.49 -1.23 -0.50", "C -0.26 -1.23 1.23", "C 0.74 1.60 -1.59"]}, {"method": "HSE06, with r²SCAN's change to the finer mesh in its energy", "charge": -2, "stable_for_fermi_levels_eV": null, "net_spin_μB": 1, "structure": "One N lies 0.34 Å from a 4-fold site of C, with 3 C at 1.43 to 1.45 Å. One O lies 0.44 Å from a 4-fold site of C, with 1 C at 1.28 Å. Those two atoms are 2.10 Å apart. Its largest moments, in μB, are 0.49 on C and 0.20 on O.", "energy_eV": {"HSE06": -430.776}, "of_which_Kumagai_Oba_correction_eV": 1.249}], "search": {"charges_tried": [-3, -2, -1, 0, 1, 2, 3, 4, 5], "r2SCAN_relaxations_in_the_small_cell": 378, "r2SCAN_relaxations_in_the_main_cell": 20, "HSE06_relaxations": 10}, "host_crystal": {"lattice": "relaxed in r²SCAN", "primitive_cell_Å": ["0.0000 1.7800 -1.7800", "-1.7800 -1.7800 0.0000", "0.0000 1.7800 1.7800"], "atoms_Å": ["C -1.3350 0.4450 -1.3350", "C -0.4450 1.3350 1.3350"], "static_permittivity_in_r2SCAN_xx_yy_zz": [5.8, 5.8, 5.8], "supercells": {"small": {"atoms": 96, "nearest_image_Å": 8.7}, "main": {"atoms": 216, "nearest_image_Å": 10.7, "matrix": [[-3, 0, 3], [-3, 0, -3], [-3, -6, -3]], "k_point": [0.23, -0.23, -0.25]}, "large": {"atoms": 512, "nearest_image_Å": 14.2}}}, "notes_on_the_results": {"notes_with_values_in_HSE06_unless_they_name_another_method": ["O_C(0) has another spin within 0.1 eV, so its spin is undecided."]}, "run_times": ["search of many r²SCAN relaxations, four at a time, in the small cell, 13 runs (96 atoms): 246 to 663 s each on 16 vCPUs (AMD EPYC, Intel Xeon).", "r²SCAN relaxation, in the main cell, 21 runs: 29 to 157 s each on 8 vCPUs (AMD EPYC, Intel Xeon).", "HSE06 band edges, in the primitive cell (2 atoms): 8 s on 32 vCPUs (AMD EPYC).", "r²SCAN band edges, in the primitive cell, 2 runs (2 atoms): 6 to 27 s each on 32 vCPUs (AMD EPYC).", "HSE06 relaxation, in the main cell, 11 runs: 4 to 11 s each on one H100.", "r²SCAN single point, in the main cell on 2×2×2 k-points, 13 runs: 35 to 111 s each on 16 vCPUs (AMD EPYC).", "r²SCAN single point, in the main cell, 5 runs: 21 to 47 s each on 8 vCPUs (AMD EPYC).", "r²SCAN relaxation, in the large cell: 44 s on 32 vCPUs (AMD EPYC).", "r²SCAN relaxation, in the large cell, 3 runs: 5 to 7 s each on one H100."]}